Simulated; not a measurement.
{"formula": "KAsSe2", "space_group": "Cc", "property": "electronic permittivity and Born charges", "method": {"name": "HSE06 perturbation theory, with the ions held, on the structure from r²SCAN+rVV10", "program": "dft", "known_error": "In our tests of HSE06 on 19 crystals without moments, the electronic permittivity was typically 2% from the measured one, and at worst 35% too low."}, "notes": ["The indices and the reflectance, at normal incidence, hold well below the gap and above the vibrations, and the polarisability is by Clausius and Mossotti's relation. A single permittivity is a mean over directions, and the single index and the reflectance follow from the mean electronic permittivity. The principal indices are listed lowest first, and the birefringence is their spread.", "Tensors have x along a and y in the plane of a and b, and a Born tensor is that of the atom at its site's listed position, with a row for each direction of the field. An element's sites are numbered in the structure's order.", "The structure's stability wasn't tested in HSE06.", "The remaining notes are on the crystal's structure and ground state.", "The gap in r²SCAN+rVV10 is typically 20 to 30% too narrow, by our tests."], "caution": "Some of these results are doubtful; see the notes after them.", "structure": {"cell": {"a": 7.725, "b": 10.443, "c": 12.548, "beta": 106.95}, "sites": [["K", "4a", 0, 0.0304, 0], ["K", "4a", 0.205, 0.2778, 0.7652], ["As", "4a", 0.1005, 0.4086, 0.092], ["As", "4a", 0.2771, 0.1775, 0.3233], ["Se", "4a", 0.0565, 0.0242, 0.2613], ["Se", "4a", 0.106, 0.3786, 0.2885], ["Se", "4a", 0.3022, 0.2615, 0.0567], ["Se", "4a", 0.3045, 0.1973, 0.5234]], "relaxed_in": "r²SCAN+rVV10", "starting_structure": "a measured one from the Crystallography Open Database"}, "values": {"electronic_permittivity": 4.95, "refractive_index": 2.23, "principal_refractive_indices": [2.081, 2.108, 2.468], "birefringence": 0.387, "reflectance_below_the_gap": 0.144, "electronic_polarisability_Å3_per_formula_unit": 16.4, "electronic_permittivity_tensor": [[4.63, 0, 0.66], [0, 4.44, 0], [0.66, 0, 5.79]], "born_charges_e": [{"site": "K1", "mean": 1.13, "tensor": [[1.03, -0.06, -0.06], [-0.07, 1.2, 0.13], [0.01, -0.05, 1.16]]}, {"site": "K2", "mean": 1.33, "tensor": [[1.45, 0.02, -0.07], [0.07, 1.31, 0.07], [-0.18, 0.03, 1.23]]}, {"site": "As1", "mean": 1.42, "tensor": [[2.34, -0.15, 0.2], [0.05, 0.38, 0.03], [0.85, 0.54, 1.53]]}, {"site": "As2", "mean": 1.68, "tensor": [[0.4, 0.52, 0.7], [0.26, 2.15, 0.28], [0.11, 0.03, 2.5]]}, {"site": "Se1", "mean": -1.44, "tensor": [[-1.36, -0.46, -0.21], [-0.79, -1.78, -0.26], [-0.42, -0.32, -1.17]]}, {"site": "Se2", "mean": -1.36, "tensor": [[-0.7, -0.15, -0.03], [0.33, -1.54, 0.24], [-0.03, 0.28, -1.85]]}, {"site": "Se3", "mean": -1.45, "tensor": [[-1.86, 0.79, 0.2], [0.16, -1.17, -0.08], [0.05, -0.04, -1.31]]}, {"site": "Se4", "mean": -1.31, "tensor": [[-1.3, 0.45, -0.73], [0.15, -0.55, -0.14], [-0.39, 0.36, -2.08]]}]}, "ground_state": {"method": "r²SCAN+rVV10", "program": "dft", "energy_above_hull_meV_per_atom": 0, "magnetic_order": "none"}, "notes_on_the_results": {"notes": ["Those differ slightly, which adds to the error of any difference between the runs, and can by itself fail a check.", "The field's k-mesh was a little too coarse. So HSE06's response is corrected by two thirds of the change that r²SCAN shows from that mesh to a converged one, since HSE06's electronic permittivity changed by about that share in our tests. Uncorrected, the mean electronic permittivity is 4.83."]}, "run_times": {"this_property": ["HSE06 single point (16 atoms, 12 k-points): 30 s on 16 vCPUs (Intel Xeon).", "HSE06 DFPT permittivity and Born charges with their ground state (16 atoms, 12 k-points): 9.5 min on 32 vCPUs (AMD EPYC).", "r²SCAN DFPT permittivity and Born charges with their ground state (16 atoms, 12 k-points): 2.2 min on 16 vCPUs (Intel Xeon).", "r²SCAN DFPT permittivity and Born charges with their ground state (16 atoms, 45 k-points, further k-points of its own for the field's response): 4.2 min on 4 vCPUs (Intel Xeon 6975P-C).", "Together these used 6.1 vCPU-hours."]}}